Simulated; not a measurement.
{"fragment": "SiCH3", "formula": "SiCH3", "face": "Ti₅Si₃(0001)", "about": "Part of a network of reactions for the thermal atomic layer deposition of Ti5Si3 on itself. The slab was cut from the crystal at rev-vdW-DF2's lattice (a = 7.444, c = 5.105 Å), and is 7.7 Å thick, with its lowest 53% of atoms held and Si and Ti outermost. In rev-vdW-DF2 it had the lowest surface energy of 13 endings of 3 low-index faces that aren't polar, each in its smallest cell, at chemical potentials midway between those of the film's equilibria with its two neighbouring solids. It's a magnet in rev-vdW-DF2, with up to 0.3 μB on an atom, and the learned potentials that proposed its structures take no spin. In rev-vdW-DF2's tests of this slab with Cl, CO and an adatom, a finer k-mesh than the energies' moved an energy of adsorption by up to 0.005 eV (0.2%), and more held layers by 0.08 eV (3.8%), where the percentages are of those energies' mean size. The moments lie in the slab's held underside, and the calculated crystal has none. They vary by a few μB a cell with the method and the k-mesh, at little cost in energy. r²SCAN+rVV10 would make the clean slab a stronger magnet, and 10 meV an atom lower than without spin, but that state isn't used.", "method": "Plane-wave PAW DFT. rev-vdW-DF2 made the structures and vibrations, from starts that learned potentials proposed, and r²SCAN+rVV10, optB88-vdW and RPBE are single points on those structures. optB88-vdW is close kin to rev-vdW-DF2, so their agreement shows little, and RPBE has no dispersion, so it binds large fragments too weakly. A star marks what is adsorbed. Each fragment is alone in its cell on a clean face, where a film that grows is crowded and rough. Energies are electronic, with no zero-point energy unless they say so. The slab is Ti54Si36, with its lowest 48 atoms held, in a cell of 1.44 nm² by 25 Å, with a dipole correction. Its k-mesh is 2×2 shifted for structures and 3×3 shifted for energies, which are extrapolated from a Gaussian smearing of 0.2 eV. Each energy had a search for lower electronic states. rev-vdW-DF2's also tested for a magnet, and the other methods have spin only where it found one. Free molecules and solids were relaxed in rev-vdW-DF2 too, in cells and meshes of their own, and each method has one cutoff for them and the slab. Atoms count as bonded within 1.22 times the sum of their covalent radii plus 0.1 Å, and hollows of different stacking aren't told apart. Wavenumbers are with the slab held still, so by the reduced mass the stretch of a bond to one of its atoms is too low, by up to about half where that atom is much the lighter.", "search": "The learned potential PET-MAD relaxed 40 starts, which were made by docking it at random sites. It then tried 16 changes to the lowest. Another learned potential relaxed 96 more starts. DFT relaxed 5 of the proposed structures.", "known_errors": ["Against 9 binding energies of H, O and small molecules on Ru, Rh and Ir, derived from measurements, the mean absolute error was 0.33 eV (29% of the mean size) in rev-vdW-DF2, 0.49 (43%) in r²SCAN+rVV10, 0.33 (29%) in optB88-vdW and 0.29 (25%) in RPBE. In rev-vdW-DF2, all of them were too strong. RPBE's error is mostly that of NH₃ and two alkanes, which it binds too weakly or not at all. In rev-vdW-DF2, 7 differences between them of over 0.2 eV (0.61 on average) were 25% off, and 100% had the right sign. So rev-vdW-DF2 missed our pass mark (0.2 eV and 25%, with differences under 50% off and 85% right in sign). Trends between faces are barely tested. No measured case had a halogen, a precursor or a large ligand, or was on Mo or a compound.", "A random 75 early fragments were searched again, about three times as hard and from another seed. In rev-vdW-DF2 that found a state over 0.1 eV lower (3% of a mean formation energy) in 6 of them, by at most 0.8 eV. The larger ones among them had had about 50 to 65 starts on PET-MAD, where later ones have 112."], "formation_energy_eV": {"reaction": "CH4(g) + SiH4(g) → SiCH3* + 2.5 H2(g)", "rev-vdW-DF2": -0.66, "r²SCAN+rVV10": -0.59, "optB88-vdW": -0.54, "RPBE": 0.1, "range": "0.76 eV, 161% of their mean size (0.12 eV without RPBE)", "signs": "differ, but only by RPBE's"}, "in_rev-vdW-DF2": {"bonded": "C to 1 Ti; H to 1 Ti; Si to 1 Si and 3 Ti", "bonds_to_the_slab_Å": {"C1–Ti(s)": [2.62], "H4–Ti(s)": [2.14], "Si5–Ti(s)": [2.38, 2.53, 2.97], "Si5–Si(s)": [2.63]}, "own_bonds_Å": {"C1–H2": 1.1, "C1–H3": 1.1, "C1–H4": 1.13, "C1–Si5": 1.91}, "bader_charge_e": -0.63, "bader_charges_e": {"C1": -0.74, "H2": 0.04, "H3": 0.04, "H4": -0.03, "Si5": 0.05}, "work_function_eV": {"clean": 4.54, "with_it": 4.35}, "d_band_centre_of_the_bonded_atoms_when_clean_eV": 0.95, "moment_of_the_cell_μB": {"clean": 2.07, "with_it": 0.11}, "largest_move_of_a_slab_atom_Å": 0.24, "wavenumbers_cm-1": "120 142 165 262 263 272 652 733 774 1289 1309 1416 2603 2966 3026", "poses_and_their_eV_above_it_on_the_structures_mesh": [["C to 1 Ti; H to 1 Ti; Si to 1 Si and 3 Ti", 0.0], ["Si to 1 Si and 3 Ti", 0.11], ["Si to 3 Si and 4 Ti", 0.49]], "structure_Å": "C1 0.00 0.00 2.50; H2 -0.81 -0.46 3.08; H3 0.82 0.29 3.17; H4 0.43 -0.84 1.88; Si5 -0.63 1.56 1.59; Ti(s) 0.11 -0.15 -0.12; Ti(s) -1.61 2.86 -0.15; Ti(s) 1.46 2.66 -0.21; Si(s) -2.42 0.42 0.03"}, "doubts": ["Some of these results are doubtful; see the notes after them."], "notes_on_the_results": {"doubts": ["It has no spin in r²SCAN+rVV10, which would make the slab a stronger magnet. Its energy includes rev-vdW-DF2's change with spin less the clean slab's, of -0.01 eV.", "It had the program's warning on its electronic state: unconfirmed state."]}, "run_times": ["a search for a fragment's poses with the learned potential PET-MAD (95 atoms): 229 s on 16 vCPUs (AMD EPYC).", "relaxations with a learned potential, and not DFT (95 atoms): 15 s on one shared H100.", "rev-vdW-DF2 relaxation of a slab, 6 runs (90 to 95 atoms): 360 to 1,191 s each on 16 vCPUs (AMD EPYC, Intel Xeon).", "rev-vdW-DF2 single point on a slab, with a search for lower electronic states, 5 runs (90 to 95 atoms): 38 to 9,352 s each on 16 vCPUs (AMD EPYC, Intel Xeon).", "r²SCAN+rVV10 single point on a slab, with a search for lower electronic states, 2 runs (90 to 95 atoms): 334 to 387 s each on 16 vCPUs (Intel Xeon).", "optB88-vdW single point on a slab, with a search for lower electronic states, 2 runs (90 to 95 atoms): 889 to 2,485 s each on 16 vCPUs (AMD EPYC, Intel Xeon).", "RPBE single point on a slab, with a search for lower electronic states, 2 runs (90 to 95 atoms): 1,175 to 1,618 s each on 16 vCPUs (AMD EPYC, Intel Xeon).", "rev-vdW-DF2 force constants of an adsorbate by finite differences in the DFT code (95 atoms): 4,920 s on 16 vCPUs (Intel Xeon)."]}